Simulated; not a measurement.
{"formula": "Ba4Ir2Ga3", "space_group": "C2/m", "property": "orbital make-up of the electronic states", "method": {"name": "r²SCAN, with Löwdin's projections of the states", "program": "our DFT code", "known_error": "In our tests on 61 crystals, our DFT code and VASP agreed within 0.05 eV on a centre and 1 point on a share nine times in ten, but another choice of orbitals often changes a share by 10 to 60% of itself, and typically moves a centre by 0.1 eV, or by 0.3 for an early metal's d and 0.7 for a metal's p."}, "notes": ["Our DFT code projects the states on free atoms' orbitals, made orthogonal by Löwdin's method, and our own script averages over energy, so counts and shares are approximate.", "The values leave out spin–orbit coupling."], "caution": "Some of these results are doubtful; see the notes after them.", "structure": {"cell": {"a": 17.213, "b": 4.103, "c": 8.025, "beta": 110.91}, "sites": [["Ba", "4i", 0.2252, 0, 0.1832], ["Ba", "4i", 0.4208, 0, 0.5927], ["Ir", "4i", 0.4256, 0, 0.0611], ["Ga", "2a", 0, 0, 0], ["Ga", "4i", 0.0956, 0, 0.7713]], "relaxed_in": "r²SCAN", "starting_structure": "a calculated one from the Alexandria database"}, "values": {"filled_shells": null, "shares_at_the_fermi_level_percent": null}, "ground_state": {"method": "r²SCAN", "program": "our DFT code", "energy_above_hull_meV_per_atom": 55, "magnetic_order": "ferromagnetic", "kind_of_order_is_decided_in_this_method": false}, "notes_on_the_results": {"notes": ["A run for this analysis departs from the ground state's: a moment differs by 0.60 μB. So one of the two isn't converged, or they are in different states. For that reason its figures, which follow, don't count as the crystal's values. Filled states per atom, of the shells that this analysis covers, with their centre, and in brackets their mean energies around the 10% and the 90% mark: Ba 5p, 5.9 electrons at −14.08 eV (−14.59 to −13.72); Ir 5d, 8.3 electrons at −2.39 eV (−4.06 to −1.12); Ga 4s, 1.4 electrons at −6.24 eV (−8.43 to −2.24); Ga 4p, 2.6 electrons at −2.43 eV (−7.44 to −0.37). Energies are from the Fermi level, and states are counted down to −12 eV, or −17 for Ba 5p, Ga 4s and Ga 4p. A shell may have gaps between its marks, and a little weight in a distant band can pull either one far out.", "A run for this analysis departs from the ground state's: a moment differs by 0.60 μB. So one of the two isn't converged, or they are in different states. For that reason its figures, which follow, don't count as the crystal's values. States at the Fermi level, per eV and per atom of each element: Ba 5d 0.578, Ir 5d 0.365, Ga 4s 0.026 and Ga 4p 0.337. So the states there are 49% Ba 5d, 16% Ir 5d, 2% Ga 4s, 22% Ga 4p and 12% in other orbitals. The d shell of Ba is wide enough to take in part of its neighbours' states, so its share can be too high. All the states, of both spins, per eV and atom: 0.521 at the Fermi level. Below it they average 0.627 over 0.3 eV and 0.596 over 1.5 eV, and above it 0.632 and 0.735. Within 1.5 eV of the Fermi level, and averaged over about 0.1 eV, that density is highest (1.04) at the upper end of that range. It is lowest (0.41) at −0.95 eV.", "The remaining notes are on the crystal's structure and ground state.", "The magnetic order is undecided, since no order with opposed spins was tried. DFT often gives a metal weak moments that the real one lacks, so this one's may not be real."]}, "run_times": {"this_property": ["Our DFT code, r²SCAN single point with density of states, 8 runs (9 atoms, 2,601-point k-mesh for the density of states, spin-polarised): from 4.2 min (405 k-points) to 12 min (1,372 k-points) on 16 vCPUs (Intel Xeon), summing to 70 min.", "Of these, the runs added for the analysis of the shells (methods run: r²SCAN) used 8.5 vCPU-hours.", "Of these, the runs added for the analysis of the Fermi level (methods run: r²SCAN) used 10 vCPU-hours.", "A calculation may also rest on runs that weren't added for it."]}}